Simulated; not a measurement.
{"formula": "Cs2MgGe3Se8", "space_group": "P2_12_12_1", "property": "relaxed structure and ground state", "method": {"name": "SCAN", "program": "VASP 6.6.1", "in_general": "The crystal is relaxed with density functional theory in VASP, a plane-wave PAW code, using SCAN, a meta-GGA functional, with spin. DFT starts from a learned potential's guess (PET-MAD or PET-OMat) where that lies near the starting structure, and from the starting structure too where the guess goes far. A few collinear magnetic orders are tried wherever a moment survives, and the relaxation keeps the starting symmetry unless such an order lowers it. All this is at 0 K, for perfectly ordered crystals, without zero-point energy, spin–orbit coupling, a Hubbard U or long-range dispersion forces. VASP gives the energies, forces and stresses, and our own optimiser moves the atoms and the cell, with the stress corrected for the finite cutoff."}, "structure": {"cell": {"a": 7.721, "b": 13.001, "c": 17.946}, "sites": [["Cs", "4a", 0.226, 0.1957, 0.3486], ["Cs", "4a", 0.2411, 0.1254, 0.9454], ["Mg", "4a", 0.0155, -0.0015, 0.6514], ["Ge", "4a", 0.0156, 0.5283, 0.347], ["Ge", "4a", 0.2347, 0.5499, 0.6785], ["Ge", "4a", 0.2394, 0.5556, 0.018], ["Se", "4a", 0.0003, 0.4085, 0.4509], ["Se", "4a", 0.0058, 0.9182, 0.2622], ["Se", "4a", 0.0064, 0.1195, 0.7647], ["Se", "4a", 0.0155, 0.1148, 0.5344], ["Se", "4a", 0.2168, 0.3728, 0.6395], ["Se", "4a", 0.2315, 0.1308, 0.1504], ["Se", "4a", 0.2333, 0.3781, 0.0555], ["Se", "4a", 0.2375, 0.3709, 0.8443]], "relaxed_in": "SCAN", "starting_structure": "a measured one from the Crystallography Open Database", "before_relaxation": {"space_group": "P2_12_12_1", "cell": {"a": 7.663, "b": 12.724, "c": 17.772}, "sites": [["Cs", "4a", 0.2306, 0.1874, 0.3483], ["Cs", "4a", 0.2442, 0.1261, 0.9462], ["Mg", "4a", 0.0193, 0.001, 0.6524], ["Ge", "4a", 0.0168, 0.5255, 0.3467], ["Ge", "4a", 0.235, 0.5501, 0.6776], ["Ge", "4a", 0.2399, 0.56, 0.017], ["Se", "4a", 0, 0.4027, 0.4497], ["Se", "4a", 0.0038, 0.9127, 0.2622], ["Se", "4a", 0.0089, 0.1212, 0.7677], ["Se", "4a", 0.0154, 0.1207, 0.5353], ["Se", "4a", 0.221, 0.3694, 0.6402], ["Se", "4a", 0.2285, 0.1313, 0.1501], ["Se", "4a", 0.2341, 0.3796, 0.053], ["Se", "4a", 0.2365, 0.3719, 0.8435]]}}, "values": {"volume_Å3_per_atom": 32.17, "density_g_per_cm3": 4.2, "formation_energy_eV_per_atom": -0.817, "band_gap_eV": 1.85, "least_direct_gap_eV": 1.85, "magnetic_order": "none"}, "measured": ["Measured at an unlisted temperature: a = 7.663 Å, b = 12.724 Å and c = 17.772 Å (Morris et al., Chemistry of Materials, 2013; COD 4001805). The relaxed volume is 4.0% larger. In the measured cell, the relaxed fractional coordinates put every atom within 0.12 Å of its measured place."], "notes_on_the_results": {"notes": ["Relaxed Cs₂MgGe₃Se₈: space group P2_12_12_1, 56 atoms in the primitive cell, 32.17 Å³ per atom, 4.20 g/cm³", "Neighbours: Cs1 has 10 Se at 3.66 to 4.39 Å [1 more Se at 4.83 Å]. Cs2 has 9 Se at 3.67 to 3.98 Å. Mg has 4 Se at 2.56 to 2.59 Å [MgSe₄ tetrahedron, angles 99 to 115°]. Ge1, Ge2 and Ge3 have 4 Se at 2.31 to 2.43 Å [GeSe₄ tetrahedron, angles 96 to 117°]. Se1 has 2 Ge at 2.39 and 2.43 Å (103° apart) and 3 Cs (1 at 3.75, 1 at 3.86 and 1 at 4.39 Å). Se2 and Se7 have 2 Ge at 2.38 to 2.43 Å (83 to 101° apart) and 3 Cs at 3.80 to 4.28 Å. Se3 and Se6 have 1 Ge at 2.31 to 2.33 Å, 1 Mg at 2.57 to 2.58 Å and 2 Cs at 3.66 to 3.82 Å. Se4 has 1 Ge at 2.31 Å, 1 Mg at 2.59 Å and 3 Cs (1 at 3.86, 1 at 3.93 and 1 at 3.98 Å). Se5 has 2 Ge at 2.40 and 2.41 Å (83° apart) and 2 Cs at 3.90 and 4.04 Å. Se8 has 1 Ge at 2.31 Å, 1 Mg at 2.56 Å and 1 Cs at 3.67 Å. The shortest Ge–Ge distance is 3.20 Å and Mg–Ge 3.67 Å.", "Formation energy: −0.817 eV per atom, from bcc Cs (space group Im-3m), hcp Mg (space group P6_3/mmc), Ge (space group Fd-3m) and trigonal Se (space group P3_121).", "Magnetism: no moments survive from a start with parallel spins.", "Band gap (SCAN): 1.85 eV, direct, at Γ."]}, "run_times": {"this_calculation": ["The learned potential PET-MAD, first guess at the structure, which DFT may not use (56 atoms): 18 s on 4 vCPUs (AMD EPYC).", "VASP, SCAN single point, 2 runs (56 atoms): 28 min (12 k-points) and 36 min (4 k-points, spin-polarised, light settings) on 16 vCPUs.", "The learned potential PET-OMat, finite-difference Hessian to precondition DFT's relaxation (56 atoms): 14 s on 4 vCPUs (Intel Xeon).", "VASP, SCAN relaxation (56 atoms, 4 k-points, 3 steps): 32 min on 32 vCPUs (Intel Xeon).", "VASP, SCAN single point with band energies (56 atoms, 6 k-points, bands at 36 k-points): 1.7 h on 16 vCPUs (Intel Xeon).", "Together these used 61 vCPU-hours."]}}